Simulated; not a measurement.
{"material": "amorphous As₃₇Ge₃₁S₃₂", "nominal_atomic_percent": {"As": 37.0, "Ge": 31.0, "S": 32.0}, "how_its_cells_were_made": "A learned potential (a NEP) cooled 6 melts of about 100 atoms (starting temperature 1200 K) at 0.7 K/ps, under 0.3 GPa, and another, PET-MAD, annealed them. VASP, in r²SCAN+rVV10 without spin, then relaxed each glass's atoms and volume at 0 K. The melts were cooled under a load, which was chosen to bring six trial glasses near their measured densities. So fast a quench leaves more disorder than a real glass has, and the composition may really crystallise or unmix.", "cell": "Number 6 of 6. One cell's values scatter about the glass's.", "atoms_in_the_cell": {"As": 38, "Ge": 32, "S": 33}, "structure": {"method": "A learned potential's quench, last relaxed in r²SCAN+rVV10 by our DFT code.", "cubic_cell_side_angstrom": 13.814, "positions_angstrom": {"As": [[5.61, 10.29, 2.01], [7.89, 9.25, 7.68], [7.83, 8.68, 10.68], [11.58, 8.98, 11.56], [4.82, 11.35, 12.31], [12.66, 0.93, 12.74], [5.59, 10.23, 7.63], [7.01, 0.43, 8.61], [9.55, 1.12, 1.19], [11.8, 8.29, 4.66], [6.91, 2.77, 7.93], [12.03, 3.15, 2.35], [0.61, 12.12, 5.73], [5.27, 6.49, 8.21], [3.38, 11.37, 1.59], [0.61, 4.1, 13.5], [7.43, 0.8, 12.55], [0.87, 8.46, 1.2], [11.13, 8.91, 7.94], [7.29, 11.42, 12.8], [7.73, 9.01, 13.16], [8.95, 3.07, 4.46], [11.2, 2.6, 0.07], [7.31, 11.93, 1.36], [8.12, 3.21, 1.37], [9.95, 7.4, 10.62], [11.07, 10.26, 5.91], [10.59, 1.42, 3.45], [13.59, 8.56, 8.19], [3.89, 13.11, 13.76], [10.84, 11.82, 0.37], [7.17, 1.31, 4.3], [10.54, 6.22, 4.87], [2.55, 9.68, 13.7], [0.23, 10.38, 2.55], [6.06, 2.2, 2.29], [4.64, 3.31, 13.4], [4.83, 13.52, 6.49]], "Ge": [[6.88, 5.14, 3.08], [2.41, 13.19, 7.16], [0.1, 7.61, 5.91], [2.2, 7.38, 3.03], [3.66, 3.57, 4.66], [8.61, 10.05, 5.49], [13.37, 11.58, 0.53], [11.78, 9.52, 2.54], [10.15, 9.55, 13.43], [0.54, 2.48, 11.58], [0.22, 3.25, 9.12], [0.61, 5.19, 5.35], [0.27, 1.59, 5.81], [9.45, 0.18, 9.39], [10.69, 3.41, 8.53], [8.14, 6.83, 4.45], [4.01, 2.17, 11.29], [0.27, 10.99, 7.94], [5.72, 11.23, 4.25], [6.06, 0.16, 0.76], [7.05, 3.19, 12.96], [5.86, 0.64, 10.69], [8.12, 4.76, 11.36], [5.44, 2.15, 5.98], [10.54, 6.51, 7.3], [9.11, 2.43, 6.83], [4.01, 5.65, 2.27], [3.83, 5.13, 12.02], [6.6, 6.54, 10.36], [7.2, 7.11, 6.78], [0.29, 1.86, 2.25], [10.98, 10.64, 9.84]], "S": [[0.15, 0.08, 0.61], [5.0, 9.58, 5.55], [9.05, 11.61, 9.64], [8.59, 5.72, 7.97], [3.54, 4.04, 10.07], [12.61, 12.04, 9.33], [4.95, 7.02, 11.85], [12.89, 3.46, 5.56], [2.17, 0.92, 11.39], [0.95, 10.98, 12.68], [4.41, 13.05, 4.28], [8.27, 8.9, 3.61], [1.49, 1.07, 3.97], [1.84, 8.6, 5.03], [1.69, 1.57, 7.57], [9.73, 0.32, 7.0], [1.9, 5.86, 12.95], [4.47, 8.56, 8.65], [10.62, 11.46, 2.58], [5.99, 6.47, 1.42], [9.5, 3.21, 10.47], [12.77, 13.63, 6.08], [12.21, 1.85, 8.98], [0.62, 5.67, 3.18], [1.91, 2.89, 1.12], [10.91, 8.05, 1.13], [11.97, 5.32, 8.51], [2.44, 4.68, 6.42], [4.98, 5.55, 4.49], [9.61, 6.11, 12.46], [5.02, 12.4, 10.36], [2.24, 11.64, 8.81], [7.7, 12.02, 5.01]]}}, "density": {"method": "The volume that VASP's r²SCAN+rVV10 gave after the learned potential's quench.", "known_error": "It was about 4% under the measured density in 32 chalcogenide glasses and films.", "g_per_cm3": 3.92}, "thermal_conductivity": {"method": "Calculated by the harmonic theory of Allen and Feldman, in r²SCAN+rVV10 without spin, by our plane-wave PAW DFT code. That relaxed the cell's atoms again at its volume, to 0.003 eV/Å, and found its force constants by perturbation theory, at 300 eV and Γ. They were interpolated to 4×4×4 wavevectors, with the long-ranged forces of the Born charges. A mode's diffusivity sums its couplings to the others by the heat flux, and we gave that sum's delta function a Gaussian's standard deviation of 0.54 meV, which is four spacings of the lower half of the modes. The modes have Bose–Einstein statistics, and the structure is frozen at every temperature. Anharmonicity, the long free paths of sound waves, any electrons' heat and a film's interfaces are left out.", "known_error": "It usually reads low, and it failed its check on changes. For about 35 chalcogenide glasses and films at room temperature, it gave a median of about 0.75 of the measured value, and 0.6 to 1.15 for eight in ten. Most bulk selenides read about 0.7, as did Ge₂Sb₂Te₅, the best-measured film, while one laboratory's films and two Te-rich glasses mostly read high. It followed the changes among bulk Ge–Ga–Se glasses, but among like tellurides it did worse than assuming none. Other temperatures are unchecked, and many such glasses soften or crystallise below 600 K.", "at_300_k_w_per_m_k": 0.204, "along_x_y_and_z_at_300_k_w_per_m_k": [0.225, 0.196, 0.19], "by_temperature_w_per_m_k": {"100 K": 0.176, "150 K": 0.191, "200 K": 0.198, "250 K": 0.202, "300 K": 0.204, "400 K": 0.206, "500 K": 0.207, "600 K": 0.207}}, "dielectric_response": {"method": "Perturbation theory in r²SCAN+rVV10 by our DFT code, on one shifted k-point, with the ions' part from the harmonic modes at Γ. One soft mode can dominate that part in a cell.", "known_error": "These weren't checked against measurements, and defect levels in a quenched cell's gap can inflate them. In 99 chalcogenide cells the electronic constant was a median 6% above that of a method in VASP, and the static one 9%. In this cell, the program warned that the k-points may be too few for this response.", "electronic_dielectric_constant": 9.67, "static_dielectric_constant": 12.9, "mean_born_charges_e": {"As": -0.1, "Ge": 1.95, "S": -1.78}}, "run_times": ["r²SCAN+rVV10 relaxation, perturbation theory with a field and Allen–Feldman sums in our DFT code (103 atoms): 748 s on 16 vCPUs (AMD EPYC)."]}